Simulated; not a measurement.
{"material": "amorphous Ga₂₄Sb₁₈Se₅₈", "nominal_atomic_percent": {"Ga": 24.0, "Sb": 18.0, "Se": 58.0}, "how_its_cells_were_made": "A learned potential (a NEP) cooled 6 melts of about 100 atoms (starting temperature 1200 K) at 0.7 K/ps, under 0.3 GPa, and another, PET-MAD, annealed them. VASP, in r²SCAN+rVV10 without spin, then relaxed each glass's atoms and volume at 0 K. The melts were cooled under a load, which was chosen to bring six trial glasses near their measured densities. So fast a quench leaves more disorder than a real glass has, and the composition may really crystallise or unmix.", "cell": "Number 1 of 6. One cell's values scatter about the glass's.", "atoms_in_the_cell": {"Ga": 24, "Sb": 18, "Se": 58}, "structure": {"method": "A learned potential's quench, last relaxed in r²SCAN+rVV10 by our DFT code.", "cubic_cell_side_angstrom": 14.19, "positions_angstrom": {"Ga": [[7.85, 3.95, 2.4], [10.84, 10.12, 10.89], [6.23, 9.42, 11.48], [2.98, 11.34, 12.87], [9.32, 7.54, 3.11], [0.27, 11.55, 1.65], [5.86, 13.04, 5.71], [8.89, 11.32, 13.25], [12.97, 8.81, 4.04], [1.65, 4.56, 7.63], [0.54, 13.88, 9.21], [12.49, 3.03, 9.6], [10.53, 1.32, 2.71], [2.02, 2.56, 11.0], [5.92, 10.74, 1.06], [14.1, 4.12, 5.12], [8.0, 2.03, 5.56], [10.68, 8.46, 6.01], [3.09, 13.52, 3.29], [1.76, 7.44, 5.24], [14.07, 1.68, 2.57], [6.83, 0.3, 2.51], [0.71, 0.01, 13.18], [11.57, 9.14, 0.56]], "Sb": [[2.84, 11.73, 6.78], [3.02, 3.57, 3.66], [10.66, 6.31, 10.91], [3.27, 7.8, 10.43], [4.17, 12.34, 9.4], [7.07, 9.33, 5.93], [6.56, 2.82, 8.55], [11.13, 5.01, 1.0], [11.53, 13.72, 10.76], [7.83, 10.93, 8.28], [13.44, 0.64, 4.96], [0.15, 9.03, 12.42], [6.06, 6.94, 0.85], [8.81, 1.28, 13.16], [4.37, 2.86, 13.77], [12.53, 4.98, 12.64], [9.16, 5.17, 7.36], [4.68, 6.96, 6.89]], "Se": [[11.27, 13.78, 4.14], [0.46, 12.19, 7.56], [11.31, 6.78, 4.29], [9.69, 7.66, 0.75], [0.58, 4.28, 2.81], [11.08, 11.74, 9.16], [7.82, 13.95, 4.68], [0.5, 4.08, 9.72], [2.35, 1.35, 2.16], [8.25, 10.87, 1.28], [1.82, 2.76, 5.99], [4.76, 8.85, 1.96], [8.63, 9.32, 11.8], [5.04, 13.04, 1.78], [3.79, 6.32, 4.56], [0.15, 6.1, 6.51], [2.67, 8.63, 7.16], [7.28, 6.17, 3.32], [11.52, 5.14, 8.65], [12.52, 0.82, 8.61], [7.43, 5.18, 9.25], [5.93, 2.5, 2.38], [8.8, 4.15, 0.2], [5.57, 9.88, 9.16], [12.25, 8.28, 10.32], [2.56, 0.89, 9.3], [6.53, 2.28, 12.42], [3.78, 5.12, 8.5], [13.99, 12.84, 11.31], [12.27, 2.86, 5.8], [11.32, 2.82, 11.64], [9.32, 7.81, 7.85], [11.38, 11.02, 13.13], [3.74, 14.17, 5.59], [3.89, 3.95, 11.46], [0.73, 2.36, 12.97], [1.44, 11.9, 3.7], [12.24, 10.52, 2.42], [9.49, 3.17, 3.98], [6.54, 13.21, 8.03], [2.99, 13.67, 12.99], [4.09, 5.23, 0.95], [8.34, 13.16, 11.86], [8.99, 2.08, 7.78], [2.42, 10.42, 10.67], [5.43, 11.22, 12.88], [5.33, 7.3, 11.99], [6.0, 3.22, 6.02], [9.17, 9.69, 4.38], [12.06, 2.32, 1.16], [8.92, 0.05, 1.3], [13.28, 7.55, 0.05], [5.41, 10.91, 4.81], [0.86, 8.14, 3.23], [1.71, 10.06, 0.3], [1.54, 6.89, 12.08], [12.67, 9.66, 6.24], [13.52, 13.59, 0.84]]}}, "density": {"method": "The volume that VASP's r²SCAN+rVV10 gave after the learned potential's quench.", "known_error": "It was about 4% under the measured density in 32 chalcogenide glasses and films.", "g_per_cm3": 4.91}, "thermal_conductivity": {"method": "Calculated by the harmonic theory of Allen and Feldman, in r²SCAN+rVV10 without spin, by our plane-wave PAW DFT code. That relaxed the cell's atoms again at its volume, to 0.003 eV/Å, and found its force constants by perturbation theory, at 420 eV and Γ. They were interpolated to 4×4×4 wavevectors, with the long-ranged forces of the Born charges. A mode's diffusivity sums its couplings to the others by the heat flux, and we gave that sum's delta function a Gaussian's standard deviation of 0.4 meV, which is four spacings of the lower half of the modes. The modes have Bose–Einstein statistics, and the structure is frozen at every temperature. Anharmonicity, the long free paths of sound waves, any electrons' heat and a film's interfaces are left out.", "known_error": "It usually reads low, and it failed its check on changes. For about 35 chalcogenide glasses and films at room temperature, it gave a median of about 0.75 of the measured value, and 0.6 to 1.15 for eight in ten. Most bulk selenides read about 0.7, as did Ge₂Sb₂Te₅, the best-measured film, while one laboratory's films and two Te-rich glasses mostly read high. It followed the changes among bulk Ge–Ga–Se glasses, but among like tellurides it did worse than assuming none. Other temperatures are unchecked, and many such glasses soften or crystallise below 600 K.", "at_300_k_w_per_m_k": 0.178, "along_x_y_and_z_at_300_k_w_per_m_k": [0.189, 0.184, 0.161], "by_temperature_w_per_m_k": {"100 K": 0.155, "150 K": 0.168, "200 K": 0.173, "250 K": 0.176, "300 K": 0.178, "400 K": 0.18, "500 K": 0.18, "600 K": 0.181}}, "dielectric_response": {"method": "Perturbation theory in r²SCAN+rVV10 by our DFT code, on one shifted k-point, with the ions' part from the harmonic modes at Γ. One soft mode can dominate that part in a cell.", "known_error": "These weren't checked against measurements, and defect levels in a quenched cell's gap can inflate them. In 99 chalcogenide cells the electronic constant was a median 6% above that of a method in VASP, and the static one 9%.", "electronic_dielectric_constant": 8.18, "static_dielectric_constant": 18.5, "mean_born_charges_e": {"Ga": 2.57, "Sb": 2.74, "Se": -1.91}}, "run_times": ["r²SCAN+rVV10 relaxation, perturbation theory with a field and Allen–Feldman sums in our DFT code (100 atoms): 3,473 s on 16 vCPUs (AMD EPYC)."]}